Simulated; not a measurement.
{"formula": "Rh12Ir3Cu", "space_group": "P4/mmm", "property": "relaxed structure and formation energy", "method": {"name": "r²SCAN", "program": "dft", "known_error": "On alloys and other crystals with few anions or none in our tests, it missed measured formation enthalpies by 0.05 eV per atom and volumes by 1.5% on average. Its competing phases and elements may have used any of our builds. Put on one zero, their energies agreed within 0.13 meV per atom in nine of ten, but about one magnetic run in fifty ended in another state."}, "notes": ["A learned potential took the relaxation's first steps, and DFT finished it. No distortion of lower symmetry was looked for, except any that an order of spins or orbitals brings, so the crystal may be unstable against one.", "The values with spin–orbit coupling rest on a further run, with no atom moved. All the others leave it out.", "The hull is built from a list of measured and predicted phases of these elements, in the same method. Most of those were relaxed by a learned potential and then loosely by DFT, which in a few left the potential's cell as it was.", "In our tests the cohesive energies of 22 transition metals missed by 0.4 eV per atom on average, and a compound carries its elements' errors in proportion.", "The states at the Fermi level are averaged over about 0.1 eV.", "A label such as Rh1 counts that element's sites, in the structure's order.", "The formation energy is relative to fcc Rh, fcc Ir and fcc Cu.", "Our list of phases has no other structure of this formula, so none was compared."], "structure": {"cell": {"a": 3.802, "c": 15.17}, "sites": [["Rh", "1a", 0, 0, 0], ["Rh", "1b", 0, 0, 0.5], ["Rh", "2g", 0, 0, 0.2501], ["Rh", "4i", 0, 0.5, 0.126], ["Rh", "4i", 0, 0.5, 0.3759], ["Ir", "1c", 0.5, 0.5, 0], ["Ir", "2h", 0.5, 0.5, 0.2529], ["Cu", "1d", 0.5, 0.5, 0.5]], "relaxed_in": "r²SCAN", "before_relaxation": {"source": "a calculated one from the Alexandria database", "space_group": "P4/mmm", "cell": {"a": 3.848, "c": 15.33}, "sites": [["Rh", "1a", 0, 0, 0], ["Rh", "1b", 0, 0, 0.5], ["Rh", "2g", 0, 0, 0.2503], ["Rh", "4i", 0, 0.5, 0.1259], ["Rh", "4i", 0, 0.5, 0.3756], ["Ir", "1c", 0.5, 0.5, 0], ["Ir", "2h", 0.5, 0.5, 0.2525], ["Cu", "1d", 0.5, 0.5, 0.5]]}}, "values": {"formation_energy_eV_per_atom": 0.008, "energy_above_hull_meV_per_atom": 25, "cohesive_energy_eV_per_atom": 5.65, "band_gap_eV": 0.0, "states_at_fermi_level_per_eV_per_atom": 1.14, "unenhanced_sommerfeld_coefficient_mJ_per_K2_per_mol_of_atoms": 2.69, "density_g_per_cm3": 14.2, "volume_Å3_per_atom": 13.71, "magnetic_order": "none", "formation_energy_with_spin_orbit_eV_per_atom": 0.0, "band_gap_with_spin_orbit_eV": 0.0, "states_at_fermi_level_with_spin_orbit_per_eV_per_atom": 1.16, "dimensions_of_bonding": 3, "is_polar": false, "nearest_neighbours_Å": {"Rh–Ir": 2.66, "Rh–Cu": 2.68, "Rh–Rh": 2.68}, "neighbours": {"Rh1, Rh3 and Rh4": "4 Ir at 2.69 to 2.71 Å and 8 Rh at 2.68 to 2.70 Å [cuboctahedron]", "Rh2": "8 Rh at 2.68 Å and 4 Cu at 2.69 Å [cuboctahedron]", "Rh5": "2 Ir at 2.66 Å, 8 Rh (2 at 2.68 and 6 at 2.69 Å) and 2 Cu at 2.68 Å [cuboctahedron]", "Ir1 and Ir2": "12 Rh at 2.66 to 2.71 Å [cuboctahedron]", "Cu": "12 Rh (8 at 2.68 and 4 at 2.69 Å) [cuboctahedron]"}, "shortest_distances_of_other_pairs_Å": {"Ir–Cu": 3.75, "Ir–Ir": 3.8, "Cu–Cu": 3.8}, "lowest_mixture_of_other_formulas": [{"formula": "Rh4Ir", "space_group": "I4/m", "share_of_atoms": 0.938, "formation_energy_eV_per_atom": -0.018, "structure_is_from": "Alexandria"}, {"formula": "Cu", "share_of_atoms": 0.062}], "energy_above_that_mixture_meV_per_atom": 25}, "notes_on_the_results": {"notes": ["No lower state came from starting with parallel or opposed spins."]}, "run_times": {"relaxation_and_ground_state": ["The learned potential PET-MAD, first guess at the structure, which DFT may not use (16 atoms): 14 s on 4 vCPUs (AMD EPYC).", "r²SCAN single point, 2 runs (16 atoms): 11 s (243 k-points, light settings) and 14 s (36 k-points, spin-polarised) on 4 vCPUs (AMD EPYC).", "r²SCAN single point, 19 runs (16 atoms): from 11 s (243 k-points, spin-polarised, light settings) to 64 s (972 k-points) on 16 vCPUs, summing to 6.5 min.", "r²SCAN relaxation (16 atoms, 196 k-points, 4 steps): 22 s on 16 vCPUs (Intel Xeon).", "r²SCAN single point with band energies (16 atoms, 200 k-points, bands at 111 k-points): 22 s on 16 vCPUs (Intel Xeon).", "r²SCAN single point with density of states (16 atoms, 98 k-points, 784-point k-mesh for the density of states): 22 s on 16 vCPUs (Intel Xeon).", "r²SCAN+SOC single point with density of states (16 atoms, 98 k-points, 784-point k-mesh for the density of states): 45 s on 16 vCPUs (Intel Xeon).", "Together these used 2.3 vCPU-hours."]}}